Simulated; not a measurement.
{"formula": "V11W2", "space_group": "R-3m", "property": "plasma frequency and Fermi velocity", "method": {"name": "r²SCAN", "program": "The DFT code and BoltzTraP2 26.3.1", "known_error": "In our tests on 28 metals, its plasma frequencies missed the measured ones by 13% in the median and were mostly too high, most of all in the magnets Fe and FeSn, at 1.7 and 2.6 times the measured."}, "notes": ["BoltzTraP2 interpolated the bands from 3345 irreducible k-points. The sums over the Fermi surface are at 300 K, without spin–orbit coupling, averaged over magnetic domains. The plasma frequency is Drude's, unscreened. All electrons are taken to have one mean free path λ, which isn't calculated. Correlations that make electrons heavier are left out.", "These are the figures of the magnetic order that is given, and can change much with that order.", "The remaining notes are on the crystal's structure and ground state.", "r²SCAN can give a metal moments that are too large, or that the real one lacks, and can choose the wrong order."], "values": {"plasma_frequency_eV": 2.58, "rms_fermi_velocity_1e5_m_per_s": 2.48, "resistivity_times_mean_free_path_1e-16_ohm_m2": 21.0, "lowest_plasma_frequency_eV": 2.51, "highest_plasma_frequency_eV": 2.71, "resistivity_times_mean_free_path_along_best_axis_1e-16_ohm_m2": 20.2, "resistivity_times_mean_free_path_along_worst_axis_1e-16_ohm_m2": 22.9}, "structure": {"cell": {"a": 4.877, "c": 26.324}, "sites": [["V", "3a", 0, 0, 0], ["V", "6c", 0, 0, 0.3523], ["V", "6c", 0, 0, 0.4562], ["V", "18h", 0.1649, 0.8351, 0.742], ["W", "6c", 0, 0, 0.1674]], "relaxed_in": "r²SCAN", "starting_structure": "a calculated one from the Open Quantum Materials Database"}, "ground_state": {"method": "r²SCAN", "program": "dft", "energy_above_hull_meV_per_atom": 77, "magnetic_order": "antiferromagnetic"}, "notes_on_the_results": {"notes": ["The plasma frequency is 2.51 eV in the ab plane and 2.71 along c, with a root mean square of 2.58. On their own k-mesh, these sums have 0.58 states per eV and atom at the Fermi level.", "The resistivity times λ is 20.2 × 10⁻¹⁶ Ω m² in the ab plane and 22.9 along c, with a harmonic mean of 21.0."]}, "run_times": {"this_property": ["r²SCAN single point with band energies, 27 runs (26 atoms, 256 k-points, spin-polarised): from 95 s (bands at 160 k-points) to 7.4 min (bands at 304 k-points) on 16 vCPUs, summing to 1.9 h.", "BoltzTraP2, band interpolation and Boltzmann transport, 4 runs (26 atoms, 32 bands): from 4 s (64 irreducible k-points) to 12 s (1,217 irreducible k-points) on 4 vCPUs (Intel Xeon), summing to 25 s.", "BoltzTraP2, band interpolation and Boltzmann transport (26 atoms, 32 bands, 3,345 irreducible k-points): 45 s on 32 vCPUs (Intel Xeon).", "Together these used 31 vCPU-hours."]}}